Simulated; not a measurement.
{"formula": "Ba3Ag4In4", "space_group": "Immm", "property": "relaxed structure and formation energy", "method": {"name": "r²SCAN", "program": "dft", "known_error": "On alloys and other crystals with few anions or none in our tests, it missed measured formation enthalpies by 0.05 eV per atom and volumes by 1.5% on average. Its competing phases and elements may have used any of our builds. Put on one zero, their energies agreed within 0.13 meV per atom in nine of ten, but about one magnetic run in fifty ended in another state."}, "notes": ["A learned potential took the relaxation's first steps, and DFT finished it. No distortion of lower symmetry was looked for, except any that an order of spins or orbitals brings, so the crystal may be unstable against one.", "The hull is built from a list of measured and predicted phases of these elements, in the same method. Most of those were relaxed by a learned potential and then loosely by DFT, which in a few left the potential's cell as it was.", "In our tests the cohesive energies of 22 transition metals missed by 0.4 eV per atom on average, and a compound carries its elements' errors in proportion.", "The states at the Fermi level are averaged over about 0.1 eV.", "A label such as Ba1 counts that element's sites, in the structure's order.", "The formation energy is relative to bcc Ba, fcc Ag and tetragonal In.", "Our list of phases has no other structure of this formula, so none was compared."], "structure": {"cell": {"a": 4.657, "b": 4.826, "c": 29.339}, "sites": [["Ba", "2a", 0, 0, 0], ["Ba", "4j", 0.5, 0, 0.3507], ["Ag", "4i", 0, 0, 0.4517], ["Ag", "4j", 0.5, 0, 0.1941], ["In", "4i", 0, 0, 0.2508], ["In", "4j", 0.5, 0, 0.0978]], "relaxed_in": "r²SCAN", "before_relaxation": {"source": "a calculated one from the Alexandria database", "space_group": "Immm", "cell": {"a": 4.532, "b": 4.909, "c": 30.18}, "sites": [["Ba", "2a", 0, 0, 0], ["Ba", "4j", 0.5, 0, 0.3518], ["Ag", "4i", 0, 0, 0.4518], ["Ag", "4j", 0.5, 0, 0.1918], ["In", "4i", 0, 0, 0.2518], ["In", "4j", 0.5, 0, 0.0969]]}}, "values": {"formation_energy_eV_per_atom": -0.376, "energy_above_hull_meV_per_atom": 67, "cohesive_energy_eV_per_atom": 2.85, "band_gap_eV": 0.0, "states_at_fermi_level_per_eV_per_atom": 0.71, "unenhanced_sommerfeld_coefficient_mJ_per_K2_per_mol_of_atoms": 1.68, "density_g_per_cm3": 6.56, "volume_Å3_per_atom": 29.97, "magnetic_order": "none", "dimensions_of_bonding": 3, "is_polar": false, "nearest_neighbours_Å": {"Ag–In": 2.82, "Ba–Ag": 3.6}, "neighbours": {"Ba1": "8 Ag at 3.64 Å and 4 In at 3.70 Å", "Ba2": "6 Ag (4 at 3.60 and 2 at 3.77 Å) and 8 In (4 at 3.68, 2 at 3.74 and 2 at 3.83 Å)", "Ag1": "2 In at 2.82 Å, 1 Ag at 2.84 Å and 6 Ba (4 at 3.64 and 2 at 3.77 Å)", "Ag2": "5 In (1 at 2.83, 2 at 2.86 and 2 at 2.90 Å) and 4 Ba at 3.60 Å", "In1": "4 Ag (2 at 2.86 and 2 at 2.90 Å), 4 In at 3.35 Å and 4 Ba (2 at 3.74 and 2 at 3.83 Å) [distorted cuboctahedron]", "In2": "3 Ag (2 at 2.82 and 1 at 2.83 Å) and 6 Ba (4 at 3.68 and 2 at 3.70 Å)"}, "lowest_mixture_of_other_formulas": [{"formula": "BaIn2", "space_group": "Imma", "share_of_atoms": 0.545, "formation_energy_eV_per_atom": -0.655, "structure_is_from": "the Materials Project"}, {"formula": "BaAg5", "space_group": "P6/mmm", "share_of_atoms": 0.364, "formation_energy_eV_per_atom": -0.164, "structure_is_from": "the Materials Project"}, {"formula": "BaAg2", "space_group": "P6/mmm", "share_of_atoms": 0.091, "formation_energy_eV_per_atom": -0.291, "structure_is_from": "the Materials Project"}], "energy_above_that_mixture_meV_per_atom": 67}, "notes_on_the_results": {"notes": ["The BaAg₂ in the mixture lies 7 meV per atom below a measured form, which is in space group Imma (COD 2009180).", "The relaxed crystal is itself among the listed phases, one from Alexandria.", "No lower state came from starting with parallel spins."]}, "run_times": {"relaxation_and_ground_state": ["The learned potential PET-MAD, first guess at the structure, which DFT may not use (11 atoms): 13 s on 4 vCPUs (AMD EPYC).", "r²SCAN single point, 4 runs (11 atoms): from 12 s (96 k-points, light settings) to 27 s (96 k-points, spin-polarised, light settings) on 4 vCPUs (AMD EPYC), summing to 74 s.", "r²SCAN single point (11 atoms, 288 k-points): 11 s on 16 vCPUs (AMD EPYC).", "r²SCAN relaxation, 2 runs (11 atoms, 4 steps): 13 s (120 k-points) and 19 s (288 k-points) on 16 vCPUs (AMD EPYC).", "r²SCAN single point with band energies (11 atoms, 144 k-points, bands at 156 k-points): 23 s on 16 vCPUs (AMD EPYC).", "Together these used 23 vCPU-minutes."]}}